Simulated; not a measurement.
{"formula": "RbPbPO4", "space_group": "P2_1/m", "property": "electric field gradients and quadrupole couplings", "method": {"name": "r²SCAN", "program": "dft", "known_error": "In our tests on 74 crystals, 83 quadrupole couplings of various elements lay typically 10% from the measured ones, and within 25% four times in five, though small ones can be far off."}, "notes": ["The gradients are for atoms at rest. Vzz is the tensor's principal value of largest size. A coupling is the size of eQVzz/h, for the isotope's tabulated quadrupole moment Q (Stone, IAEA, INDC(NDS)-0833, 2021). A site's number counts its element's sites in the structure's order.", "Spin–orbit coupling is left out, which can move the gradients at and beside Pb. In our tests it moved some heavy elements' by next to nothing, and Bi's in Bi₂Se₃ by over half.", "We haven't compared a gradient at Pb with measurement, so the known error doesn't cover it.", "The remaining notes are on the crystal's structure and ground state.", "The gap in r²SCAN is typically 20 to 30% too narrow, by our tests.", "With spin–orbit coupling a gap in r²SCAN is usually too narrow, so it needn't be nearer the real one than the gap without."], "caution": "Some of these results are doubtful; see the notes after them.", "values": {"sites": {"Rb": {"Vzz_1e21_V_per_m2": 2.18, "asymmetry": 0.71, "Vzz_axis": "at 75° to its shortest bond (to O)", "isotope": "87Rb", "quadrupole_coupling_size_MHz": 7.04, "highest_NQR_line_MHz": 3.81}, "Pb": {"Vzz_1e21_V_per_m2": -23.2, "asymmetry": 0.39}, "P": {"Vzz_1e21_V_per_m2": -1.38, "asymmetry": 1.0}, "O1": {"Vzz_1e21_V_per_m2": 7.43, "asymmetry": 0.69, "isotope": "17O", "quadrupole_coupling_size_MHz": 4.6, "highest_NQR_line_MHz": 1.28}, "O2": {"Vzz_1e21_V_per_m2": 7.49, "asymmetry": 0.21, "isotope": "17O", "quadrupole_coupling_size_MHz": 4.64, "highest_NQR_line_MHz": 1.38}, "O3": {"Vzz_1e21_V_per_m2": 7.85, "asymmetry": 0.46, "isotope": "17O", "quadrupole_coupling_size_MHz": 4.86, "highest_NQR_line_MHz": 1.4}}}, "structure": {"cell": {"a": 6.166, "b": 5.721, "c": 7.797, "beta": 111.84}, "sites": [["Rb", "2e", 0.1927, 0.25, 0.4584], ["Pb", "2e", 0.2898, 0.25, 1.0049], ["P", "2e", 0.7602, 0.25, 0.8023], ["O", "2e", 0.9161, 0.25, 0.0137], ["O", "2e", 0.9202, 0.25, 0.6918], ["O", "4f", 0.3978, 0.5302, 0.2409]], "relaxed_in": "r²SCAN", "starting_structure": "a calculated one from the Alexandria database"}, "ground_state": {"method": "r²SCAN", "program": "dft", "energy_above_hull_meV_per_atom": 19, "magnetic_order": "none"}, "notes_on_the_results": {"notes": ["Where the asymmetry is near 1, Vzz's sign and axis say little.", "The remaining notes are on the crystal's structure and ground state.", "The crystal lies 19 meV per atom above another structure of this formula, one built by analogy with a form of RbBaPO₄, in space group Pnma."]}, "run_times": {"this_property": ["r²SCAN single point with electric field gradients (14 atoms, 160 k-points): 31 s on 4 vCPUs (Intel Xeon)."]}}